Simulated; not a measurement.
{"formula": "BaAgSeF", "space_group": "P4/nmm", "property": "electric field gradients and quadrupole couplings", "method": {"name": "r²SCAN", "program": "dft", "known_error": "In our tests on 74 crystals, 83 quadrupole couplings of various elements lay typically 10% from the measured ones, and within 25% four times in five, though small ones can be far off."}, "notes": ["The gradients are for atoms at rest. Vzz is the tensor's principal value of largest size. A coupling is the size of eQVzz/h, for the isotope's tabulated quadrupole moment Q (Stone, IAEA, INDC(NDS)-0833, 2021).", "The remaining notes are on the crystal's structure and ground state.", "r²SCAN puts Cu's and Ag's filled d levels too high, so such a compound's gap is typically 0.6 to 1.1 eV too narrow, and can close."], "values": {"sites": {"Ag": {"Vzz_1e21_V_per_m2": -0.63, "asymmetry": 0.0}, "Ba": {"Vzz_1e21_V_per_m2": 3.26, "asymmetry": 0.0, "Vzz_axis": "along c", "isotope": "137Ba", "quadrupole_coupling_size_MHz": 18.6, "highest_NQR_line_MHz": 9.3}, "Se": {"Vzz_1e21_V_per_m2": 5.56, "asymmetry": 0.0}, "F": {"Vzz_1e21_V_per_m2": 0.35, "asymmetry": 0.0}}}, "structure": {"origin_choice": 2, "cell": {"a": 4.354, "c": 9.489}, "sites": [["Ag", "2a", 0.75, 0.25, 0], ["Ba", "2c", 0.25, 0.25, 0.3411], ["Se", "2c", 0.25, 0.25, 0.8185], ["F", "2b", 0.75, 0.25, 0.5]], "relaxed_in": "r²SCAN", "starting_structure": "a calculated one from the Materials Project"}, "ground_state": {"method": "r²SCAN", "program": "dft", "energy_above_hull_meV_per_atom": 0, "magnetic_order": "none"}, "run_times": {"this_property": ["r²SCAN single point with electric field gradients (8 atoms, 216 k-points): 5 s on 4 vCPUs (AMD EPYC)."]}}